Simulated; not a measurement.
{"material": "rutile TiO₂, as a (101) film at 0% biaxial strain", "wanted": "its permittivity, soft modes and gap, as a capacitor's dielectric", "series": ["rutile TiO₂, as a (hkl) film at 0% biaxial strain: the film's plane changes", "rutile TiO₂, as a (101) film under biaxial strain: the strain changes"], "method": "Plane-wave PAW DFT in VASP 6.6.1 (a patched build, r10), at 0 K and without spin, in a neutral periodic cell, Ti₈O₁₆. It has a cutoff of 600 eV, mostly the GW potentials, a correction for Pulay stress, and 16 k-points, moved a quarter of a step off Γ. The learned potential PET-MAD searched for distortions from 33 shaken starts, and PBEsol relaxed its lowest minimum. Each functional relaxed the atoms and the lattice itself, and went on downhill wherever a vibration at Γ was unstable, alone or with a strain, whose stiffness was taken from the learned potential. So only distortions with this cell's period were tried. The film is a bulk cell with no surfaces, which can stretch and shear out of its plane. Its strain is counted from the stress-free cell's lattice in the same functional, made tetragonal at its own volume, and is positive in tension. Force constants are by central differences: along all 69 directions in PBEsol, and along the soft and polar ones (15 in r²SCAN+rVV10 and 15 in the LDA) in the others, with PBEsol's between the rest. Optical permittivities and Born charges are by perturbation theory, which VASP doesn't have for meta-GGAs. So each permittivity that is labelled r²SCAN+rVV10 has that functional's structure and forces, but PBEsol's optical part and Born charges on that structure. For fields of 1 MV/cm, the atoms are relaxed at fixed strain under the field's forces on their zero-field Born charges, with the symmetry that the field leaves. Gaps are on a finer mesh through Γ. A hybrid's is for the r²SCAN+rVV10 structure, as PBEsol's gap there plus the hybrid's change from it on a coarse mesh. The dielectric-dependent hybrid is PBE0 with its share of exact exchange set to 1 over PBEsol's mean optical permittivity there.", "definitions": "Permittivities are relative and at fixed strain, for one domain with classical ions at 0 K, and have no part from moving walls, hopping defects or carriers. a, b and c are the conventional axes of the ideal rutile structure, as this cell deforms them. Where it shears them, values along a, b and c are along the three perpendicular directions that lie nearest to them. A mean is a third of the trace. A numerical range is for every force constant being 0.1 eV/Å² stiffer or softer, and a permittivity is given as over a value where a direction that carries a dipole is too flat to resolve. The permittivity between two fields is the change in electric displacement over the change in field, each applied to the relaxed cell. An axis's soft mode is the lowest transverse vibration that gives at least a tenth of the ions' permittivity along it, or else the one that gives most. Where several give about a tenth, a slight change in the forces can change which that is. Even with no strain, a film's plane can split equal vibrations, and so their share. Vibrations within 5 per cm of each other count as one. A negative frequency is an imaginary one. A polar distortion is one that allows a polarisation which the ions on their ideal sites wouldn't, and may be only a dopant's off-centring. Shifts are from the nearest ideal sites, less the anions' mean shift. Their polarisation has no part from the electrons, and includes that of the atoms that move around a dopant or vacancy, which isn't ferroelectricity. Space groups hold within 0.012 Å, and coordinations are Hoppe's effective ones. A cell's framework is the bonds of the cations on Ti's sites, up to 1.3 times each one's mean length. The cell counts as its phase while it keeps most of the ideal framework's bonds, gains few others, and keeps roughly its shape, so it may be tilted, distorted, or rebuilt around a dopant.", "known_errors": ["Against measurements, where the first method is judged by marks that were set beforehand. In these checks alone, a cell with any polar distortion counts as having a 1/ε of 0, since none of the measured crystals is ferroelectric.", "1/ε of rutile, anatase, SnO₂ and GeO₂ at room temperature, in r²SCAN+rVV10, PBEsol and the LDA: 7 values are off by a mean 27%, 31% and 21%, or with signs −23%, −31% and −19% (mark 20%). That misses.", "1/ε of rutile, titanates and BaZrO₃ under 50 K, in r²SCAN+rVV10, PBEsol and the LDA: 6 values are off by a mean 32%, 49% and 31%, or with signs −27%, −49% and −2.7% (mark 20%). That misses.", "1/ε between undoped oxides or their axes, in r²SCAN+rVV10, PBEsol and the LDA: 20 changes are off by 23%, 24% and 26% of their mean size (mark 50%); the sign is right in 20, 20 and 20 of 20 (mark 80%). That passes. Scored again afterwards, with each polar cell's own permittivity: 20 changes are off by 24%, 26% and 26% of their mean size; the sign is right in 20, 19 and 20 of 20.", "Anatase's soft mode under strain, with no measurement on strained rutile, in r²SCAN+rVV10, PBEsol and the LDA: 3 changes are off by 113%, 121% and 62% of their mean size (mark 50%); the sign is right in 3, 3 and 3 of 3 (mark 100%). That misses.", "SrTiO₃'s permittivity between ±1 MV/cm at room temperature, from a fit that is probably extrapolated, and which of two directions in rutile a field lowers more, in r²SCAN+rVV10, PBEsol and the LDA: 1 value is off by 39%, 54% and 17%, or with signs 39%, 54% and 17% (mark 30%); the sign is right in 1, 1 and 1 of 1 (mark 100%). That misses.", "Undoped oxides' soft modes at room temperature, in r²SCAN+rVV10, PBEsol and the LDA: 11 values are off by a mean 17%, 27% and 15%, or with signs −14%, −27% and −9% (mark 15%). That misses.", "Lattice constants from rutile to RuO₂, IrO₂ and SnO₂, in r²SCAN+rVV10, PBEsol and the LDA: 6 changes are off by 10%, 17% and 16% of their mean size (mark 20%); the sign is right in 6, 6 and 6 of 6 (mark 100%). That passes.", "Undoped oxides' lattice constants at room temperature, in r²SCAN+rVV10, PBEsol and the LDA: 12 values are off by a mean 0.2%, 0.3% and 1.2%, or with signs −0.2%, −0.3% and −1.2% (mark 0.5%). That passes.", "Undoped oxides' optical permittivity, which for the first method is PBEsol's on its structure, in r²SCAN+rVV10, PBEsol and the LDA: 7 values are off by a mean 15%, 16% and 15%, or with signs 15%, 16% and 15% (mark 10%). That misses.", "Undoped oxides' gaps, mostly optical ones, in HSE06, the dielectric-dependent hybrid, r²SCAN+rVV10, PBEsol and the LDA: 18 values are off by a mean 8%, 6%, 29%, 42% and 40%, or with signs −2.6%, 3.0%, −29%, −42% and −40% (mark 10%); 11 changes are off by 38%, 20%, 38%, 48% and 43% of their mean size (mark 50%); the sign is right in 10, 11, 10, 9 and 10 of 11 (mark 80%). That passes.", "Undoped rutile TiO₂ is much too soft here. Its permittivity in r²SCAN+rVV10 is about 270 along a and 440 along c, against a measured 90 and 167 at room temperature, and 115 and 251 at 4 K (Samara and Peercy). So it probably turns polar too readily with strain or dopants. In PBEsol even the stress-free crystal distorts, by its vibration at (½, ½, ¼), which the real one doesn't.", "A ferroelectric cell's permittivity is that of one frozen domain. So a dopant or strain that makes it more polar can lower it here, and yet raise it at room temperature, by bringing the Curie point nearer. No such permittivity has a check against measurements.", "A finer k-mesh moved a soft mode's force constant by up to 0.1 eV/Å² in rutile, anatase and SrTiO₃, which is about 3% of a permittivity of 100, and 30% of one of 1,000. Equivalent axes can differ by as much. Four cases were repeated whole on finer meshes, which moved their gaps by under 1%.", "In the first 63 repeats in Quantum ESPRESSO, with other potentials, PBEsol's 1/ε differed by a median 3%. Soft crystals differed more: KTaO₃'s permittivity was about 330 here and 2,500 there, and BaO's 109 and 75.", "The learned potential slightly favours polar forms. Of the first 135 cells that were searched again from another seed, two ended lower, by 1 and 4 meV per formula unit. "], "doubts": ["Some of these results are doubtful; see the notes after them."], "static_permittivity_normal_to_the_film": {"r²SCAN+rVV10": 389, "PBEsol": 700, "LDA": 294}, "static_permittivity_along_a_b_c": {"r²SCAN+rVV10": [267, 269, 439], "PBEsol": [288, 290, 870], "LDA": [195, 196, 336]}, "mean_static_permittivity": {"r²SCAN+rVV10": 325, "PBEsol": 483, "LDA": 242}, "optical_permittivity_along_a_b_c": {"PBEsol on the r²SCAN+rVV10 structure": [7.4, 7.4, 8.86], "PBEsol": [7.29, 7.29, 8.8], "LDA": [7.44, 7.44, 8.87]}, "normal to the film": {"static_permittivity's_numerical_range": {"r²SCAN+rVV10": [360, 423], "PBEsol": [600, 830], "LDA": [278, 313]}, "permittivity_between_fields_of_±1_MV_per_cm": {"r²SCAN+rVV10": 273, "PBEsol": 366, "LDA": 238}, "polarisation_gained_in_each_field_uC_per_cm2": {"r²SCAN+rVV10": [24.11, 24.11], "PBEsol": [32.21, 32.4], "LDA": [20.98, 20.98]}, "energy_stored_in_each_field_J_per_cm3": {"r²SCAN+rVV10": [10.25, 10.25], "PBEsol": [10.58, 10.67], "LDA": [9.41, 9.41]}}, "soft_mode_along_a_b_c_per_cm": {"r²SCAN+rVV10": [111, 111, 106], "PBEsol": [106, 105, 74], "LDA": [130, 129, 123]}, "its_share_of_the_ions'_permittivity": {"r²SCAN+rVV10": [0.99, 0.99, 1.0], "PBEsol": [0.92, 0.93, 1.0], "LDA": [0.97, 0.97, 1.0]}, "the_cell's_lowest_and_highest_optical_vibration_per_cm": {"PBEsol": [9, 795]}, "gap_eV": {"r²SCAN+rVV10": 2.21, "PBEsol": 1.87, "LDA": 1.84, "HSE06": 3.4, "dielectric-dependent hybrid": 3.0}, "dielectric-dependent_hybrid's_share_of_exact_exchange": 0.127, "space_group": {"r²SCAN+rVV10": "P4_2/mnm", "PBEsol": "I2_12_12_1", "LDA": "P4_2/mnm"}, "a_b_c_A": {"r²SCAN+rVV10": [4.584, 4.584, 2.951], "PBEsol": [4.593, 4.593, 2.939], "LDA": [4.552, 4.552, 2.919]}, "angles_deg": {"r²SCAN+rVV10": [90.0, 90.0, 90.0], "PBEsol": [90.0, 90.0, 90.0], "LDA": [90.0, 90.0, 90.0]}, "volume_per_formula_unit_A3": {"r²SCAN+rVV10": 31.0, "PBEsol": 31.0, "LDA": 30.24}, "mean_polar_shift_of_Ti_along_a_b_c_A": {"r²SCAN+rVV10": [0.0, 0.0, 0.0], "PBEsol": [0.0, 0.0, 0.0], "LDA": [0.0, 0.0, 0.0]}, "saddles_that_it_left": {"PBEsol": ["P4_2/mnm, with a vibration of 27i per cm, for a gain of 0.05 meV per formula unit", "C2/m, with a vibration of 19i per cm, for a gain of 0.02 meV per formula unit"]}, "as_a_film": {"normal_along_a_b_c": [0.54, 0.0, 0.84], "mean_stress_in_the_plane_GPa": {"r²SCAN+rVV10": 0.0, "PBEsol": 0.0, "LDA": 0.0}, "energy_over_the_stress-free_cell_meV_per_formula_unit": {"r²SCAN+rVV10": 0.0, "PBEsol": 0.0, "LDA": 0.0}}, "what_explains_them_in_r²SCAN+rVV10": {"by_element": {"Ti": {"mean_bond_A": 1.954, "shortest_bond_A": 1.945, "coordination": 6.0, "largest_shift_A": 0.0, "mean_PBEsol_born_charge_along_a_b_c_e": [6.28, 6.29, 7.65]}, "O": {"largest_shift_A": 0.0, "mean_PBEsol_born_charge_along_a_b_c_e": [-3.14, -3.14, -3.83]}}, "framework's_bonds": {"ideal": 48, "lost": 0, "new": 0}, "valence_edge": {"over_the_mean_potential_at_the_oxygen_cores_eV": 122.78, "elements'_shares": {"O": 0.97}}, "conduction_edge": {"over_the_mean_potential_at_the_oxygen_cores_eV": 124.99, "elements'_shares": {"Ti": 0.96}}}, "changes": {"from": "rutile TiO₂, stress-free", "1000 over the mean static permittivity": {"r²SCAN+rVV10": 0.0, "PBEsol": 0.0, "LDA": 0.0, "methods_agree_on_the_sign": "too close to tell"}, "the gap, in eV": {"r²SCAN+rVV10": 0.0, "PBEsol": 0.0, "LDA": 0.0, "HSE06": 0.0, "dielectric-dependent hybrid": 0.0, "methods_agree_on_the_sign": "too close to tell"}}, "r²SCAN+rVV10_structure": {"cell_A": [[4.584, 4.584, 0.0], [4.584, -4.584, 0.0], [-4.584, 0.0, -5.901]], "fractional_positions": {"Ti": "0.3750 0.8750 0.7500; 0.1250 0.6250 0.2500; 0.8750 0.3750 0.7500; 0.2500 0.2500 0.5000; 0.6250 0.1250 0.2500; 0.0000 0.0000 0.0000; 0.7500 0.7500 0.5000; 0.5000 0.5000 0.0000", "O": "0.3750 0.1794 0.7500; 0.3750 0.5706 0.7500; 0.0544 0.7500 0.5000; 0.4456 0.7500 0.5000; 0.1250 0.3206 0.2500; 0.1250 0.9294 0.2500; 0.1956 0.5000 0.0000; 0.8750 0.0706 0.7500; 0.8750 0.6794 0.7500; 0.5544 0.2500 0.5000; 0.9456 0.2500 0.5000; 0.6250 0.4294 0.2500; 0.3044 0.0000 0.0000; 0.6956 0.0000 0.0000; 0.6250 0.8206 0.2500; 0.8044 0.5000 0.0000"}}, "notes_on_the_results": {"doubts": ["The functionals differ more than twofold on the static permittivity normal to the film.", "In PBEsol a vibration is so flat that the space group, and the directions of any tilts or polarisation, aren't settled."]}, "run_times": ["a search with the learned potential PET-MAD, 2 runs (24 atoms): 59 to 63 s each on 16 vCPUs (AMD EPYC, Intel Xeon).", "PBEsol relaxation in VASP, 8 runs (24 atoms): 354 to 577 s each on 16 vCPUs (AMD EPYC, Intel Xeon).", "PBEsol forces on displaced atoms in VASP, 28 runs (24 atoms): 512 to 1,380 s each on 16 vCPUs (AMD EPYC, Intel Xeon).", "r²SCAN+rVV10 relaxation in VASP, 2 runs (24 atoms): 1,071 to 1,492 s each on 16 vCPUs (AMD EPYC, Intel Xeon).", "PBEsol permittivity and Born charges by perturbation theory in VASP, 3 runs (24 atoms): 1,024 to 1,226 s each on 16 vCPUs (AMD EPYC).", "r²SCAN+rVV10 forces on displaced atoms in VASP, 5 runs (24 atoms): 730 to 1,027 s each on 16 vCPUs (AMD EPYC, Intel Xeon).", "r²SCAN+rVV10 relaxation under constant forces in VASP, 2 runs (24 atoms): 1,059 to 1,490 s each on 16 vCPUs (AMD EPYC).", "r²SCAN+rVV10 levels on a fine mesh in VASP (24 atoms): 390 s on 16 vCPUs (Intel Xeon).", "PBEsol relaxation under constant forces in VASP, 3 runs (24 atoms): 347 to 1,212 s each on 16 vCPUs (AMD EPYC).", "PBEsol levels on a fine mesh in VASP, 3 runs (24 atoms): 192 to 295 s each on 16 vCPUs (AMD EPYC).", "LDA relaxation in VASP, 2 runs (24 atoms): 420 to 877 s each on 16 vCPUs (AMD EPYC, Intel Xeon).", "LDA forces on displaced atoms in VASP, 2 runs (24 atoms): 286 to 952 s each on 16 vCPUs (AMD EPYC, Intel Xeon).", "LDA permittivity and Born charges by perturbation theory in VASP (24 atoms): 820 s on 16 vCPUs (AMD EPYC).", "LDA relaxation under constant forces in VASP (24 atoms): 220 s on 16 vCPUs (Intel Xeon).", "LDA levels on a fine mesh in VASP (24 atoms): 277 s on 16 vCPUs (AMD EPYC).", "HSE06 single point in VASP, 2 runs (24 atoms): 385 to 667 s each on 32 vCPUs (AMD EPYC, Intel Xeon).", "dielectric-dependent hybrid single point in VASP (24 atoms): 546 s on 32 vCPUs (AMD EPYC)."]}